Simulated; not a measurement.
{"formula": "AlSnIrO6", "space_group": "P-31c", "property": "Mössbauer parameters", "of": {"nucleus": "193Ir"}, "method": {"name": "r²SCAN", "program": "dft", "known_error": "These runs use the DFT code's usual PAW data, as the ground state did."}, "notes": ["The hyperfine field rests on the calculated magnetic order, leaves out its orbital and dipolar parts, which can be as large, and isn't given as a value. It has hardly been tested at this nucleus, and may be several times off.", "Spin–orbit coupling is left out, which can move the gradients at and beside Sn and Ir. In our tests it moved some heavy elements' by next to nothing, and Bi's in Bi₂Se₃ by over half.", "The gradients are those of the magnetic state, whose order, uneven filling of the orbitals or slight distortion can give a site a gradient or an asymmetry that the structure's symmetry forbids.", "The gradient at Ir depends on how its open d shell is filled, which spin–orbit coupling, left out here, can change. In our tests on four salts of Fe with nearly degenerate d orbitals, the splittings were mostly 1.6 to 3 times too large.", "The remaining notes are on the crystal's structure and ground state.", "With spin–orbit coupling a gap in r²SCAN is usually too narrow, so it needn't be nearer the real one than the gap without.", "The magnetic orders were compared without spin–orbit coupling, which is strong on Ir, and can change which is lowest.", "r²SCAN can choose the wrong magnetic order, or give one to a crystal that really has none."], "caution": "The crystal's structure or ground state is in some doubt; see the notes after the results.", "structure": {"cell": {"a": 4.972, "c": 8.804}, "sites": [["Al", "2c", "1/3", "2/3", 0.25], ["Sn", "2b", 0, 0, 0], ["Ir", "2d", "2/3", "1/3", 0.25], ["O", "12i", 0.0107, 0.3532, 0.1328]], "relaxed_in": "r²SCAN", "starting_structure": "a calculated one from the Alexandria database"}, "values": {"sites": {"Ir": {"isomer_shift_mm_per_s": -0.24, "quadrupole_splitting_mm_per_s": 1.96, "Vzz_1e21_V_per_m2": 12.7, "asymmetry": 0, "Vzz_axis": "along c", "contact_hyperfine_field_T": null}}}, "ground_state": {"method": "r²SCAN", "program": "dft", "energy_above_hull_meV_per_atom": 84, "magnetic_order": "antiferromagnetic"}, "notes_on_the_results": {"notes": ["The parameters are for atoms at rest. Velocities are for the γ ray of 73 keV. The splitting has the sign of eQVzz, for the ground level's tabulated quadrupole moment Q of +751 mb (Stone, IAEA, INDC(NDS)-0833, 2021).", "At Ir the calculation gives a contact hyperfine field of size 46.5 T.", "By Löwdin's projections in the DFT code, Ir's d orbitals hold 6.80 electrons, and dxy + dx²−y² − (dxz + dyz)/2 − dz² is +0.02, with z along the axis of Vzz. These counts move charge from anions to cations, so they compare only between sites with like neighbours, and to about 0.03 electron. A positive imbalance makes Vzz more positive, but uneven p orbitals, which aren't counted, often outweigh it.", "The isomer shift is against Ir metal, from the density at the nucleus by a straight line that is fitted to the measured shifts of 7 sites. So few sites make the known error itself unsure, and five of them are complex ions, which we calculated in salts of our own choice.", "The remaining notes are on the crystal's structure and ground state.", "Without a U, the gap in r²SCAN of a compound with moments on an open d shell can be several times too narrow.", "By the formula's charges, its Ir has four 5d electrons, and in an octahedron spin–orbit coupling usually leaves such an ion with no moment (J = 0). So the real crystal may well have no moments on Ir, and no order of them. In our tests K₂OsBr₆ and Ba₂YIrO₆ kept their moments even with the coupling, though both are really non-magnetic (Warzanowski et al., doi:10.1103/PhysRevB.108.125120, 2023; and Hammerath et al., arXiv:1707.06027, 2017)."]}, "run_times": {"this_property": ["r²SCAN single point with electric field gradients (18 atoms, 320 k-points, spin-polarised): 66 s on 4 vCPUs (Intel Xeon).", "r²SCAN single point (18 atoms, 320 k-points, spin-polarised): 28 s on 16 vCPUs (AMD EPYC).", "Together these used 12 vCPU-minutes."]}}